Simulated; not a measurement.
{"formula": "Ba3La3MgSe8", "space_group": "R-3m", "property": "orbital make-up of the electronic states", "method": {"name": "r²SCAN+rVV10, with Löwdin's projections of the states", "program": "our DFT code", "known_error": "In our tests on 61 crystals, our DFT code and VASP agreed within 0.05 eV on a centre and 1 point on a share nine times in ten, but another choice of orbitals often changes a share by 10 to 60% of itself, and typically moves a centre by 0.1 eV, or by 0.3 for an early metal's d and 0.7 for a metal's p."}, "notes": ["Our DFT code projects the states on free atoms' orbitals, made orthogonal by Löwdin's method, and our own script averages over energy, so counts and shares are approximate.", "A shell's centre is the mean energy of the middle 80% of its filled states, over all its element's atoms, and its marks are the means around their 10% and 90% points. Its count includes its share of the bonds, so a formally empty shell has one too.", "Energies are from the Fermi level, and states are counted down to −12 eV, or −17 for Ba 5p, La 5d and Se 4p. A shell may have gaps between its marks, so its centre is a mean and needn't be a level. Weight in a distant band can pull a mark far out, and the centre too.", "Densities of states are of both spins, and are converged to about 5%, except beside narrow peaks and in dips. Those at the Fermi level are averaged over about 0.1 eV, so beside a steep edge they take in its tail.", "The rest of the states lies in shells that aren't named, such as most elements' outer s, or in no orbital, as between the atoms. Most metals' empty p shells aren't projected on, so their neighbours' counts and shares take in part of that weight.", "The empty d shell of Ba is projected on for the shares, and not for the counts.", "The d shells of Ba and La are wide enough to take in part of the neighbours' states, so their weight in the filled states and at the Fermi level can be too high.", "The f shell of La is empty in the free atom, so its count is mixed in from other states, and its weight in the filled states and at the Fermi level depends much on the projection.", "These states are calculated without spin–orbit coupling, which would split Ba 5p and Se 4p."], "structure": {"cell": {"a": 8.681, "c": 22.476}, "sites": [["Ba", "9d", 0.5, 0, 0.5], ["La", "9e", 0.5, 0, 0], ["Mg", "3a", 0, 0, 0], ["Se", "6c", 0, 0, 0.257], ["Se", "18h", 0.1589, 0.8411, 0.0709]], "relaxed_in": "r²SCAN+rVV10", "starting_structure": "a calculated one from the Alexandria database"}, "values": {"filled_shells": {"Ba 5p": {"electrons_per_atom": 6.0, "centre_eV": -14.28, "lower_mark_eV": -14.9, "upper_mark_eV": -13.1}, "La 5d": {"electrons_per_atom": 1.8, "centre_eV": null, "lower_mark_eV": null, "upper_mark_eV": -1.3}, "La 4f": {"electrons_per_atom": 0.2, "centre_eV": -2.97, "lower_mark_eV": -4.1, "upper_mark_eV": -2.1}, "Se 4p": {"electrons_per_atom": 5.0, "centre_eV": -3.49, "lower_mark_eV": -4.6, "upper_mark_eV": -2.5}}, "states_at_the_fermi_level_per_eV_per_atom": 0.26, "mean_states_per_eV_per_atom_in_ranges_from_the_fermi_level": {"−1.5 to 0 eV": 0.044, "−0.3 to 0 eV": 0.2, "0 to 0.3 eV": 0.32, "0 to 1.5 eV": 0.89}, "shares_at_the_fermi_level_percent": {"La 5d": 50, "Ba 5d": 38, "Se 4p": 4, "La 4f": 4, "the rest": 4}, "states_at_the_fermi_level_per_eV_per_atom_of_its_element": {"Ba 5d": 0.49, "La 5d": 0.65, "La 4f": 0.049, "Se 4p": 0.02}}, "ground_state": {"method": "r²SCAN+rVV10", "program": "our DFT code", "energy_above_hull_meV_per_atom": 91, "magnetic_order": "none"}, "notes_on_the_results": {"notes": ["Part of La 5d lies far down, among the s bands, which pull its lower mark down to −11.7 eV, and can pull its centre too, which comes out at −4.31 eV, so neither is given as a value.", "Within 1.5 eV of the Fermi level the density of states, per eV and atom and averaged over about 0.1 eV, is highest (4.80) at the upper end of that range. Unaveraged, it is under 0.002, as in a gap or a very light band, from about −2.19 to −0.49 eV.", "The remaining notes are on the crystal's structure and ground state.", "The ground state's Fermi level lies about 0.5 eV above a gap of about 1.7 eV, with 1 electron between them for every 15 atoms."]}, "run_times": {"this_property": ["Our DFT code, r²SCAN+rVV10 single point with density of states, 2 runs (15 atoms, 5×5×5 k-mesh, 9×9×9 k-mesh for the density of states): 79 to 90 s each on 16 vCPUs (Intel Xeon).", "Of these, the runs added for the analysis of the shells (methods run: r²SCAN+rVV10) used 21 vCPU-minutes.", "Of these, the runs added for the analysis of the Fermi level (methods run: r²SCAN+rVV10) used 24 vCPU-minutes.", "A calculation may also rest on runs that weren't added for it."]}}